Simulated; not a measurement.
{"formula": "Fe3Al", "space_group": "I4/mmm", "property": "optical response and colour of a metal", "method": {"name": "r²SCAN", "program": "dft", "known_error": "In our tests on 21 metals, its reflectance near 633 nm missed the measured one by 4 percentage points in the median, but by 19 to 28 in copper, TiN and AuAl₂, and in an earlier test by 38 in VN."}, "notes": ["The spectrum is that of independent particles, without local fields or spin–orbit coupling. The free electrons' damping isn't calculated, but taken as 0.1 eV. The transitions between bands are smeared by 0.1 eV, and their lifetimes, which would smooth peaks and dips, are left out.", "A reflectance is a flat surface's at normal incidence, and the colour is that of its mirror reflection in daylight. They and ε are means over polarisations. The film is free-standing and has that mean ε, and the sunlight is AM1.5G. The sphere is far smaller than the wavelength, and a value for a range is a mean over photon energy. The dip is the lowest clear local minimum from 390 to 750 nm, and its place is only rough.", "These are the figures of the magnetic order that is given, and can change much with that order. The plasma energy and colour can be far off if the moments are false.", "The lowest plasmon is taken as the first energy at which ε₁ rises through zero with an ε₂ under 2, or under 5 if that zero is sharp. The strongest peak of energy loss can lie far higher. Over 8 eV ε₁ often grazes zero, so the plasmon can be many eV wide, and another zero could have counted. Its energy hasn't been tested against measurement.", "The remaining notes are on the crystal's structure and ground state.", "r²SCAN puts the magnetic metals Cr, Fe and Co too low in energy beside many of their compounds, so one that has been made can seem unstable, most of all where that element is among its competing phases.", "r²SCAN can give a metal moments that are too large, or that the real one lacks, and can choose the wrong order."], "caution": "The crystal's structure or ground state is in some doubt; see the notes after the results.", "values": {"unscreened_plasma_energy_of_free_electrons_eV": 6.23, "least_unscreened_plasma_energy_over_polarisations_eV": 6.17, "polarisation_of_plasmon_and_onset": "none, as they are those of the mean ε", "lowest_plasmon_eV": 18.51, "interband_onset_eV": null, "reflectance_percent": {"450 nm": 51, "550 nm": 55, "633 nm": 55, "650 nm": 54}, "permittivity_at_633_nm": {"ε1": -1.4, "ε2": 20}, "dip_in_reflectance": {"wavelength_nm": 450, "reflectance_percent": 51}, "interband_ε2": {"0.5 eV": 37, "0.75 eV": 20, "1 eV": 17, "1.25 eV": 19, "1.5 eV": 15, "2 eV": 19, "3 eV": 15, "5 eV": 5.7}, "plasmonic_quality_−ε1/ε2_at_633_nm": 0.07, "colour_CIELAB": {"L*": 79, "a*": 0, "b*": 3, "C*": 3}, "sunlight_absorbed_by_an_opaque_piece_percent": 38, "daylight_through_a_10_nm_film_percent": 25, "width_of_hyperbolic_range_eV": 0.0, "absorption_of_a_small_sphere_in_water_um2_per_um3": {"400 to 700 nm": 16, "700 to 1350 nm": 6.8}, "mean_interband_ε2_from_800_to_2500_nm": 20}, "structure": {"cell": {"a": 3.896, "c": 6.393}, "sites": [["Fe", "2a", 0, 0, 0], ["Fe", "4d", 0, 0.5, 0.25], ["Al", "2b", 0, 0, 0.5]], "relaxed_in": "r²SCAN", "starting_structure": "a calculated one from the Open Quantum Materials Database"}, "ground_state": {"method": "r²SCAN", "program": "dft", "energy_above_hull_meV_per_atom": 30, "magnetic_order": "ferromagnetic"}, "notes_on_the_results": {"notes": ["The free electrons' plasma energy is 6.23 eV (6.2 across c and 6.4 along c). The mean ε₁ first rises through zero at 1.75 eV, but with an ε₂ of 17 that is too damped to count as a plasmon. The lowest zero that is sharp, or has little loss, is the plasmon at 18.51 eV.", "Up to 8 eV, the mean ε₂ of the transitions between bands has local peaks of 19 at 2.0 eV and 6.2 at 7.0 eV. It is already over 1 at 0.3 eV, the lowest energy that is looked at, so no onset is given. A clear window, in which it stays under 1 just above the plasmon, is looked for only where the plasmon lies under 5 eV.", "At 633 nm, by axis, ε is −2.8 + 20i across c and 1.5 + 20i along c. Depending on the polarisation, it reflects 56% across c and 53% along c, a contrast of 4 points by the unrounded values.", "The absorption of a small sphere of it in water has no strong, clear peak between 0.5 and 5 eV, but rises to 82 μm² per μm³ by 5 eV. The sphere's plasmon needs ε₁ near −3.5 and a small ε₂.", "From 5.98 eV to 6.45 eV, ε₁ is negative for one polarisation and positive for another, and that is the widest of several such stretches. But to count as hyperbolic it has to be larger in size than ε₂ in both, and no such range is 0.05 eV wide. Within that stretch it comes nearest at 6.32 eV, where ε is 1.0 + 6.0i across c and −0.38 + 5.3i along c.", "The remaining notes are on the crystal's structure and ground state.", "The crystal lies 30 meV per atom above another structure of this formula, one from our own calculations in space group R-3m."]}, "run_times": {"this_property": ["r²SCAN single point with independent-particle optics (4 atoms, 17×17×17 k-mesh, 63 bands, k·p interpolation between the k-points, spin-polarised): 2.5 min on 4 vCPUs (AMD EPYC)."]}}